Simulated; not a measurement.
{"subject": "A step of wet etching: the Zr–O bond of Zr(OH)₃–OZr(OH)₃, attacked in water by oxalic acid, with 3 further water molecules", "context": "The cluster is a free molecule that stands for one site of ZrO₂, with no lattice to hold it. A metal starts with at most four neighbours here, fewer than it has in many solids, and so may react far more easily than its film. Its levels include its uptake of water, which is taken to be fast, so they aren't like for like with a nonmetal's. It can take up only the case's own few waters, which it shares with any second metal, so it may still have too few. The etchant is met in oxalic acid. Clusters and etchants are crossed systematically, so this needn't be a workable etch, and one step's rate isn't a film's etch rate.", "cluster_smiles": "[OH][Zr]([OH])([OH])[O:2][Zr:1]([OH])([OH])[OH]", "etchant_smiles": "[OH:3]C(=O)C(O)=O", "numbered_atoms": "1 is the centre, 2 leaves it, and 3 or an atom like it attacks. Protons on N, O, S and halogens are free to move, so the names are of the starting forms.", "total_charge": 0, "method": {"search": "A learned potential (OrbMol-v2), with a correction for the solvent that we fitted to DFT, searched at random for the complexes, intermediates and saddles, with protons passing directly or by way of the other molecules. It kept only paths on which the named etchant breaks the named bond, though a water may bind the centre too, and which leave the cluster's other bonds whole. So an attack by another of the molecules, on another bond or on a capping group may be faster. It also left out structures with a further bridge to a metal, which can be much lower. Most of that search ran on a quicker network that we taught to copy the potential, which then refined the lowest. A second search tried more of the waters on each metal, and other ways of sharing them and their protons, at the minima and saddles of the likelier paths, and a third did so again at those that then seemed to decide the barrier. DFT converged those that seemed clearly lower, and ωB97M-V chose among them. B3LYP-D4 binds each of a metal's ligands about 10 kJ/mol more weakly than ωB97M-V. That, and its liking for H₃O⁺, were then allowed for in choosing those forms, the paths and the side wells. All structures are closed shells, so no path by way of radicals, or of the solid's own electrons and holes, was searched.", "structures_and_vibrations": "B3LYP-D4 in PySCF, in a C-PCM continuum of water with SMD's radii (but at least 2 Å for metals), then converged the lowest candidates, followed each saddle downhill to both its ends by relaxations in short steps, and gave the vibrations, by differences of its forces. Its basis is def2-SVP on H to F, and def2-TZVP on heavier atoms without the main groups' f functions, with diffuse functions on N, chalcogens and halogens. Every structure, vibration and energy here is from DFT or beyond. ", "energies": "Final energies are single points by PySCF, in the def2-TZVPD basis with density fitting, in SMD's continuum of water at 25 °C, with SMD18's radii for Br and I and at least 2 Å for each metal. Elements past Kr have def2's scalar-relativistic core potentials, and there is no other relativity, no spin–orbit coupling and no counterpoise correction. The second continuum is C-PCM, with 1.2 times the van der Waals radii (1.32 Å for H, and at least 2.4 Å for metals) and no surface tensions. The values in a vacuum are on the same structures. There most ions with two or more negative charges don't bind their last electrons, which only the basis holds in. CCSD(T) is a composite estimate of its basis limit in a vacuum, with ωB97M-V's solvation energy added: Hartree–Fock in quadruple zeta, MP2's correlation extrapolated from triple and quadruple zeta (both by PySCF), and Psi4's DLPNO-CCSD(T) less its local MP2 in triple zeta, with its normal cut-offs, but for a tight one on pairs and looser ones on triples. The bases are jun-cc-pV(n+d)Z for H, B to F and Al to Cl, cc-pwCVnZ for the d block, and aug-cc-pwCVnZ less its highest diffuse shell for the heavier p block, with core potentials from Cu on. The d block's outer cores and the heavier p block's d shells are correlated, and other cores are frozen. On 14 small reactions of ours, the local approximation was 0.014 eV (0.6% of their mean size) from canonical CCSD(T) on average, and at most 0.04 eV (3%), and bound every complex a little too weakly.", "charges_and_bond_orders": "Charges, Wiberg's bond orders (both in intrinsic atomic orbitals) and frontier levels are ωB97M-V's in SMD. Atoms are numbered by their lines in that point's own structure, and angles are in degrees.", "free_energies": "A free energy adds to each method's energy the zero-point and thermal terms of a rigid rotor and harmonic oscillator, with Grimme's free-rotor entropy for soft modes, at 1 mol/L. Each state is the lowest arrangement that was found for it, with no symmetry number or entropy of conformers, so values are for one bond. Changes of conformer and of hydrogen bonds, the moves of protons away from an intermediate's centre or within the reactants' and products' complexes, and a metal's uptake of water are all taken to be fast.", "barriers_and_rates": "The barrier is the largest rise in free energy along the path, from the separate reactants, their complex, or any intermediate that is reached before that rise's top. B3LYP-D4, with estimated thermal terms, judges which minima off the path are so reached. But where such a minimum seemed deep enough to raise the barrier, and its way in lay within about 30 kJ/mol of that top, ωB97M-V at 25 °C settles it for all methods. Every method's barrier is along the path that is lowest by ωB97M-V, which needn't be its own lowest. Rates are Eyring's, with no tunnelling or recrossing. The continuum is that of pure water at 25 °C at every temperature, which is a rough stand-in for a hot or concentrated bath, and its own entropy is counted in the energy. Bringing molecules together costs a gas's entropy here, so a barrier from the separate reactants probably grows too fast with temperature, by roughly 15 kJ/mol in 100 K, and these rates give no reliable activation energy."}, "known_errors": "These calculations missed their check against measurements, in every method. On 31 measured rates of molecules in water, ωB97M-V's barriers are 13 kJ/mol (17%) off on average, which is over a hundredfold in rate. It orders 49 of 53 clearly different pairs of molecules' rates rightly, but its differences are about as far off as the measured ones are large. Against 19 etch rates of Si, Ge and their compounds, each taken as one site's barrier, it's 27 kJ/mol (30%) off, and orders only 16 of 21 clear pairs rightly, so it doesn't predict selectivities. Its 22 activation energies are 30 kJ/mol (51%) too low on average. No molecule tested an oxidation, fluoride's attack on Si, or any bond of Si or Ge but Si–O, and nothing tested HfO₂, ZrO₂, a low-k film or any III–V compound but AlN. For metals, ωB97M-V's barriers are 15 kJ/mol (29%) too low on average for eight exchanges on dissolved Al and Ga. Against nine etch rates of metals' oxides they are 44 (54%) too low, and order only 8 of 14 clear pairs rightly. In our own tests, three new searches in place of the one, with an earlier and less thorough way of following them up, moved 102 barriers by 4 kJ/mol (6%) on average, 13 of them by over 10, and by at most 26. Converging and vibrating the structures again in a triple-zeta basis on every atom moved 21 smaller cases' barriers by 1.2 kJ/mol (1.4%) on average, and by at most 4. The forces leave out the grid's response. Adding it, on a finer grid, moved 34 structures' free energies by 0.3 kJ/mol on average (0.4% of a typical barrier), and by at most 3.", "separate_reactants": {"about": "The zero of every level is the cluster alone at 1 mol/L, and the etchant together with its waters at 1 mol/L, each in the continuum. Its metal has taken up no more water there, so the other levels include any that it then binds.", "cluster": {"centre": "Zr6", "centre's_charge": 1.84, "centre's_neighbours": [{"atoms": "Zr6–O5", "group": "O(Zr), which leaves", "length_ang": 1.965, "bond_order": 0.93, "charge": -0.84, "hydrogen_bonds_accepted": 0}, {"atoms": "Zr6–O7", "group": "OH", "length_ang": 2.01, "bond_order": 0.8, "charge": -0.86, "hydrogen_bonds_accepted": 1, "angle_from_the_leaving_atom": 103}, {"atoms": "Zr6–O8", "group": "OH", "length_ang": 1.994, "bond_order": 0.86, "charge": -0.87, "hydrogen_bonds_accepted": 0, "angle_from_the_leaving_atom": 111}, {"atoms": "Zr6–O9", "group": "OH", "length_ang": 1.986, "bond_order": 0.89, "charge": -0.86, "hydrogen_bonds_accepted": 0, "angle_from_the_leaving_atom": 114}], "highest_filled_eV": -10.892, "lowest_empty_eV": 0.507}, "etchant_with_its_waters": {"molecules": "C₂H₂O₄ + 3 H₂O", "highest_filled_eV": -10.812, "imaginary_modes_counted_as_real_per_cm": ["71i"]}}, "mechanism": "binding first: the metal takes a new group, beside its waters or in place of one, and the bond breaks afterwards", "lowest_path_found": [{"point": "the reactants' complex", "molecules": "Zr₂H₁₄O₁₀²⁺ + C₂O₄²⁻", "free_energy_at_25_C_kJ_per_mol": {"ωB97M-V": -86.4, "PBE0-D3(BJ)": -72.6, "r²SCAN-D4": -87.4, "LC-ωPBE-D3(BJ)": -87.5, "ωB97M-V in C-PCM": -91.7}, "energy_without_thermal_terms_by_ωB97M-V_kJ_per_mol": -169.8, "centre": "Zr6", "centre's_charge": 1.83, "centre's_neighbours": [{"atoms": "Zr6–O5", "group": "OH(Zr), which leaves", "length_ang": 2.1, "bond_order": 0.57, "charge": -0.81, "hydrogen_bonds_accepted": 0}, {"atoms": "Zr6–O7", "group": "OH₂", "length_ang": 2.226, "bond_order": 0.39, "charge": -0.72, "hydrogen_bonds_accepted": 0, "angle_from_the_leaving_atom": 79}, {"atoms": "Zr6–O8", "group": "OH", "length_ang": 1.993, "bond_order": 0.84, "charge": -0.81, "hydrogen_bonds_accepted": 1, "angle_from_the_leaving_atom": 98}, {"atoms": "Zr6–O9", "group": "OH", "length_ang": 1.973, "bond_order": 0.95, "charge": -0.81, "hydrogen_bonds_accepted": 0, "angle_from_the_leaving_atom": 148}, {"atoms": "Zr6–O17", "group": "OH", "length_ang": 2.041, "bond_order": 0.72, "charge": -0.83, "hydrogen_bonds_accepted": 1, "angle_from_the_leaving_atom": 87}]}, {"point": "saddle 1", "what": "Between the two ends of its descents, Zr6–O14 forms.", "unstable_mode_per_cm": "97i", "that_mode_mostly_changes": ["Zr6–O14"], "free_energy_at_25_C_kJ_per_mol": {"ωB97M-V": -91.6, "PBE0-D3(BJ)": -75.7, "r²SCAN-D4": -91.1, "LC-ωPBE-D3(BJ)": -92.8, "ωB97M-V in C-PCM": -110.5}, "energy_without_thermal_terms_by_ωB97M-V_kJ_per_mol": -170.2, "note": "By ωB97M-V, with the thermal terms, it lies under a neighbouring minimum, and so is no barrier from that side.", "centre": "Zr6", "centre's_charge": 1.82, "centre's_neighbours": [{"atoms": "Zr6–O5", "group": "OH(Zr), which leaves", "length_ang": 2.122, "bond_order": 0.54, "charge": -0.81, "hydrogen_bonds_accepted": 0}, {"atoms": "Zr6–O7", "group": "OH", "length_ang": 2.068, "bond_order": 0.66, "charge": -0.82, "hydrogen_bonds_accepted": 1, "angle_from_the_leaving_atom": 87}, {"atoms": "Zr6–O8", "group": "OH", "length_ang": 1.971, "bond_order": 0.95, "charge": -0.82, "hydrogen_bonds_accepted": 0, "angle_from_the_leaving_atom": 115}, {"atoms": "Zr6–O9", "group": "OH₂", "length_ang": 2.247, "bond_order": 0.37, "charge": -0.72, "hydrogen_bonds_accepted": 0, "angle_from_the_leaving_atom": 82}, {"atoms": "Zr6–O14", "group": "O(C)", "length_ang": 3.152, "bond_order": 0.04, "charge": -0.63, "hydrogen_bonds_accepted": 1, "angle_from_the_leaving_atom": 74}, {"atoms": "Zr6–O17", "group": "OH", "length_ang": 1.983, "bond_order": 0.92, "charge": -0.84, "hydrogen_bonds_accepted": 0, "angle_from_the_leaving_atom": 136}]}, {"point": "intermediate 1", "what": "an intermediate with the bond whole, and a new group other than water on the metal", "molecules": "Zr₂C₂H₁₄O₁₄", "free_energy_at_25_C_kJ_per_mol": {"ωB97M-V": -124.4, "PBE0-D3(BJ)": -97.9, "r²SCAN-D4": -114.7, "LC-ωPBE-D3(BJ)": -121.9, "ωB97M-V in C-PCM": -156.5}, "energy_without_thermal_terms_by_ωB97M-V_kJ_per_mol": -202.1, "centre": "Zr6", "centre's_charge": 1.75, "centre's_neighbours": [{"atoms": "Zr6–O5", "group": "OH(Zr), which leaves", "length_ang": 2.138, "bond_order": 0.5, "charge": -0.82, "hydrogen_bonds_accepted": 0}, {"atoms": "Zr6–O7", "group": "OH₂", "length_ang": 2.334, "bond_order": 0.29, "charge": -0.7, "hydrogen_bonds_accepted": 0, "angle_from_the_leaving_atom": 80}, {"atoms": "Zr6–O8", "group": "OH", "length_ang": 1.968, "bond_order": 0.97, "charge": -0.8, "hydrogen_bonds_accepted": 0, "angle_from_the_leaving_atom": 160}, {"atoms": "Zr6–O9", "group": "OH", "length_ang": 2.011, "bond_order": 0.81, "charge": -0.81, "hydrogen_bonds_accepted": 1, "angle_from_the_leaving_atom": 93}, {"atoms": "Zr6–O14", "group": "O(C)", "length_ang": 2.084, "bond_order": 0.59, "charge": -0.61, "hydrogen_bonds_accepted": 0, "angle_from_the_leaving_atom": 90}, {"atoms": "Zr6–O17", "group": "OH₂", "length_ang": 2.229, "bond_order": 0.38, "charge": -0.72, "hydrogen_bonds_accepted": 0, "angle_from_the_leaving_atom": 80}]}, {"point": "saddle 2", "what": "Between the two ends of its descents, Zr6–O12 forms.", "unstable_mode_per_cm": "98i", "that_mode_mostly_changes": ["Zr6–O12"], "free_energy_at_25_C_kJ_per_mol": {"ωB97M-V": -118.9, "PBE0-D3(BJ)": -88.3, "r²SCAN-D4": -107.0, "LC-ωPBE-D3(BJ)": -115.2, "ωB97M-V in C-PCM": -145.0}, "energy_without_thermal_terms_by_ωB97M-V_kJ_per_mol": -195.8, "centre": "Zr6", "centre's_charge": 1.77, "centre's_neighbours": [{"atoms": "Zr6–O5", "group": "OH(Zr), which leaves", "length_ang": 2.135, "bond_order": 0.51, "charge": -0.81, "hydrogen_bonds_accepted": 0}, {"atoms": "Zr6–O7", "group": "OH₂", "length_ang": 2.347, "bond_order": 0.28, "charge": -0.7, "hydrogen_bonds_accepted": 0, "angle_from_the_leaving_atom": 77}, {"atoms": "Zr6–O8", "group": "OH", "length_ang": 2.017, "bond_order": 0.79, "charge": -0.81, "hydrogen_bonds_accepted": 1, "angle_from_the_leaving_atom": 99}, {"atoms": "Zr6–O9", "group": "OH", "length_ang": 1.977, "bond_order": 0.95, "charge": -0.81, "hydrogen_bonds_accepted": 0, "angle_from_the_leaving_atom": 153}, {"atoms": "Zr6–O12", "group": "O(C)", "length_ang": 3.159, "bond_order": 0.06, "charge": -0.66, "hydrogen_bonds_accepted": 1, "angle_from_the_leaving_atom": 64}, {"atoms": "Zr6–O14", "group": "O(C)", "length_ang": 2.096, "bond_order": 0.57, "charge": -0.61, "hydrogen_bonds_accepted": 0, "angle_from_the_leaving_atom": 101}, {"atoms": "Zr6–O17", "group": "OH₂", "length_ang": 2.263, "bond_order": 0.35, "charge": -0.72, "hydrogen_bonds_accepted": 0, "angle_from_the_leaving_atom": 76}]}, {"point": "intermediate 2", "what": "an intermediate with the bond whole, and a new group other than water on the metal", "molecules": "Zr₂C₂H₁₂O₁₃ + H₂O", "free_energy_at_25_C_kJ_per_mol": {"ωB97M-V": -157.0, "PBE0-D3(BJ)": -130.6, "r²SCAN-D4": -146.2, "LC-ωPBE-D3(BJ)": -154.5, "ωB97M-V in C-PCM": -189.9}, "energy_without_thermal_terms_by_ωB97M-V_kJ_per_mol": -241.3, "centre": "Zr6", "centre's_charge": 1.77, "centre's_neighbours": [{"atoms": "Zr6–O5", "group": "OH(Zr), which leaves", "length_ang": 2.129, "bond_order": 0.54, "charge": -0.81, "hydrogen_bonds_accepted": 0}, {"atoms": "Zr6–O7", "group": "OH₂", "length_ang": 2.299, "bond_order": 0.32, "charge": -0.73, "hydrogen_bonds_accepted": 0, "angle_from_the_leaving_atom": 79}, {"atoms": "Zr6–O8", "group": "OH", "length_ang": 2.018, "bond_order": 0.8, "charge": -0.82, "hydrogen_bonds_accepted": 1, "angle_from_the_leaving_atom": 93}, {"atoms": "Zr6–O12", "group": "O(C)", "length_ang": 2.186, "bond_order": 0.47, "charge": -0.63, "hydrogen_bonds_accepted": 0, "angle_from_the_leaving_atom": 156}, {"atoms": "Zr6–O14", "group": "O(C)", "length_ang": 2.236, "bond_order": 0.37, "charge": -0.62, "hydrogen_bonds_accepted": 1, "angle_from_the_leaving_atom": 90}, {"atoms": "Zr6–O17", "group": "OH", "length_ang": 1.952, "bond_order": 1.0, "charge": -0.79, "hydrogen_bonds_accepted": 0, "angle_from_the_leaving_atom": 106}]}, {"point": "saddle 3", "what": "Between the two ends of its descents, Zr6–O5 breaks.", "unstable_mode_per_cm": "116i", "that_mode_mostly_changes": ["O5–Zr6"], "free_energy_at_25_C_kJ_per_mol": {"ωB97M-V": -112.2, "PBE0-D3(BJ)": -86.6, "r²SCAN-D4": -103.8, "LC-ωPBE-D3(BJ)": -105.7, "ωB97M-V in C-PCM": -136.3}, "energy_without_thermal_terms_by_ωB97M-V_kJ_per_mol": -192.3, "centre": "Zr6", "centre's_charge": 1.81, "centre's_neighbours": [{"atoms": "Zr6–O5", "group": "OH(Zr), which leaves", "length_ang": 3.176, "bond_order": 0.06, "charge": -0.82, "hydrogen_bonds_accepted": 0}, {"atoms": "Zr6–O7", "group": "OH", "length_ang": 2.017, "bond_order": 0.77, "charge": -0.83, "hydrogen_bonds_accepted": 1, "angle_from_the_leaving_atom": 70}, {"atoms": "Zr6–O8", "group": "OH", "length_ang": 2.039, "bond_order": 0.73, "charge": -0.84, "hydrogen_bonds_accepted": 1, "angle_from_the_leaving_atom": 92}, {"atoms": "Zr6–O12", "group": "O(C)", "length_ang": 2.164, "bond_order": 0.46, "charge": -0.63, "hydrogen_bonds_accepted": 0, "angle_from_the_leaving_atom": 69}, {"atoms": "Zr6–O14", "group": "O(C)", "length_ang": 2.185, "bond_order": 0.45, "charge": -0.64, "hydrogen_bonds_accepted": 0, "angle_from_the_leaving_atom": 65}, {"atoms": "Zr6–O17", "group": "OH", "length_ang": 1.96, "bond_order": 0.98, "charge": -0.8, "hydrogen_bonds_accepted": 0, "angle_from_the_leaving_atom": 164}]}, {"point": "the products' complex", "molecules": "ZrC₂H₅O₈⁻ + ZrH₉O₆⁺", "free_energy_at_25_C_kJ_per_mol": {"ωB97M-V": -150.3, "PBE0-D3(BJ)": -123.7, "r²SCAN-D4": -141.2, "LC-ωPBE-D3(BJ)": -147.9, "ωB97M-V in C-PCM": -184.6}, "energy_without_thermal_terms_by_ωB97M-V_kJ_per_mol": -218.5, "centre": "Zr6", "centre's_charge": 1.75, "centre's_neighbours": [{"atoms": "Zr6–O5", "group": "OH₂(Zr), which leaves", "length_ang": 3.927, "bond_order": 0, "charge": -0.72, "hydrogen_bonds_accepted": 0}, {"atoms": "Zr6–O7", "group": "OH₂", "length_ang": 2.348, "bond_order": 0.28, "charge": -0.7, "hydrogen_bonds_accepted": 0}, {"atoms": "Zr6–O8", "group": "OH", "length_ang": 2.018, "bond_order": 0.79, "charge": -0.81, "hydrogen_bonds_accepted": 1}, {"atoms": "Zr6–O9", "group": "OH", "length_ang": 1.974, "bond_order": 0.94, "charge": -0.82, "hydrogen_bonds_accepted": 0}, {"atoms": "Zr6–O12", "group": "O(C)", "length_ang": 2.213, "bond_order": 0.39, "charge": -0.61, "hydrogen_bonds_accepted": 1}, {"atoms": "Zr6–O14", "group": "O(C)", "length_ang": 2.196, "bond_order": 0.43, "charge": -0.64, "hydrogen_bonds_accepted": 0}, {"atoms": "Zr6–O17", "group": "OH", "length_ang": 2.045, "bond_order": 0.71, "charge": -0.83, "hydrogen_bonds_accepted": 1}]}], "barrier": {"at_25_C_kJ_per_mol": {"ωB97M-V": 50.4, "PBE0-D3(BJ)": 48.9, "r²SCAN-D4": 47.3, "LC-ωPBE-D3(BJ)": 50.3, "ωB97M-V in C-PCM": 60.1}, "range_over_the_methods_kJ_per_mol": 12.8, "that_range_as_percent_of_ωB97M-V's_barrier": 25, "by_ωB97M-V_it_runs": "from intermediate 5, a side well that is reached more easily than that top, to saddle 3", "its_parts_by_ωB97M-V_kJ_per_mol": {"energy_in_a_vacuum": -60.2, "the_continuum": 109.6, "zero_point_energy": -4.4, "thermal_enthalpy": -2.7, "minus_T_times_entropy": 8.1}, "the_same_rise_by_the_structures'_B3LYP-D4_kJ_per_mol": 46.6}, "rates": [{"celsius": 25, "barrier_by_ωB97M-V_kJ_per_mol": 50.4, "log10_of_the_rate_per_second_with_1_mol_per_L_of_etchant": {"ωB97M-V": 4.0, "PBE0-D3(BJ)": 4.2, "r²SCAN-D4": 4.5, "LC-ωPBE-D3(BJ)": 4.0, "ωB97M-V in C-PCM": 2.3}}, {"celsius": 80, "barrier_by_ωB97M-V_kJ_per_mol": 51.6, "log10_of_the_rate_per_second_with_1_mol_per_L_of_etchant": {"ωB97M-V": 5.2, "PBE0-D3(BJ)": 5.4, "r²SCAN-D4": 5.7, "LC-ωPBE-D3(BJ)": 5.2, "ωB97M-V in C-PCM": 3.8}}], "another_path": {"mechanism": "binding first: the metal takes a new group, beside its waters or in place of one, and the bond breaks afterwards", "points": ["the reactants' complex", {"point": "saddle 4", "what": "Between the two ends of its descents, Zr6–O10 forms.", "unstable_mode_per_cm": "89i", "that_mode_mostly_changes": ["Zr6–O10"], "free_energy_at_25_C_kJ_per_mol": {"ωB97M-V": -88.5, "PBE0-D3(BJ)": -73.7, "r²SCAN-D4": -89.7, "LC-ωPBE-D3(BJ)": -87.5, "ωB97M-V in C-PCM": -103.9}, "energy_without_thermal_terms_by_ωB97M-V_kJ_per_mol": -173.0, "note": "By ωB97M-V, with the thermal terms, it lies under a neighbouring minimum, and so is no barrier from that side.", "centre": "Zr6", "centre's_charge": 1.78, "centre's_neighbours": [{"atoms": "Zr6–O5", "group": "O(Zr), which leaves", "length_ang": 1.989, "bond_order": 0.84, "charge": -0.81, "hydrogen_bonds_accepted": 0}, {"atoms": "Zr6–O7", "group": "OH", "length_ang": 1.977, "bond_order": 0.94, "charge": -0.82, "hydrogen_bonds_accepted": 0, "angle_from_the_leaving_atom": 107}, {"atoms": "Zr6–O8", "group": "OH₂", "length_ang": 2.244, "bond_order": 0.38, "charge": -0.71, "hydrogen_bonds_accepted": 0, "angle_from_the_leaving_atom": 86}, {"atoms": "Zr6–O9", "group": "OH", "length_ang": 1.999, "bond_order": 0.85, "charge": -0.87, "hydrogen_bonds_accepted": 0, "angle_from_the_leaving_atom": 139}, {"atoms": "Zr6–O10", "group": "O(C)", "length_ang": 2.991, "bond_order": 0.07, "charge": -0.64, "hydrogen_bonds_accepted": 1, "angle_from_the_leaving_atom": 74}, {"atoms": "Zr6–O16", "group": "OH₂", "length_ang": 2.205, "bond_order": 0.42, "charge": -0.72, "hydrogen_bonds_accepted": 0, "angle_from_the_leaving_atom": 91}]}, {"point": "intermediate 3", "what": "an intermediate with the bond whole, and a new group other than water on the metal", "molecules": "Zr₂C₂H₁₄O₁₄", "free_energy_at_25_C_kJ_per_mol": {"ωB97M-V": -121.0, "PBE0-D3(BJ)": -94.8, "r²SCAN-D4": -113.5, "LC-ωPBE-D3(BJ)": -116.4, "ωB97M-V in C-PCM": -149.1}, "energy_without_thermal_terms_by_ωB97M-V_kJ_per_mol": -197.3, "centre": "Zr6", "centre's_charge": 1.72, "centre's_neighbours": [{"atoms": "Zr6–O5", "group": "O(Zr), which leaves", "length_ang": 1.965, "bond_order": 0.96, "charge": -0.8, "hydrogen_bonds_accepted": 0}, {"atoms": "Zr6–O7", "group": "OH₂", "length_ang": 2.391, "bond_order": 0.25, "charge": -0.71, "hydrogen_bonds_accepted": 0, "angle_from_the_leaving_atom": 177}, {"atoms": "Zr6–O8", "group": "OH", "length_ang": 2.048, "bond_order": 0.71, "charge": -0.84, "hydrogen_bonds_accepted": 1, "angle_from_the_leaving_atom": 96}, {"atoms": "Zr6–O9", "group": "OH₂", "length_ang": 2.263, "bond_order": 0.36, "charge": -0.73, "hydrogen_bonds_accepted": 0, "angle_from_the_leaving_atom": 100}, {"atoms": "Zr6–O14", "group": "O(C)", "length_ang": 2.107, "bond_order": 0.55, "charge": -0.62, "hydrogen_bonds_accepted": 0, "angle_from_the_leaving_atom": 101}, {"atoms": "Zr6–O17", "group": "OH", "length_ang": 2.056, "bond_order": 0.71, "charge": -0.83, "hydrogen_bonds_accepted": 1, "angle_from_the_leaving_atom": 91}]}, {"point": "saddle 5", "what": "Between the two ends of its descents, H32 moves from O10 to O5.", "unstable_mode_per_cm": "898i", "that_mode_mostly_changes": ["O5–H32", "O10–H32"], "free_energy_at_25_C_kJ_per_mol": {"ωB97M-V": -110.0, "PBE0-D3(BJ)": -86.0, "r²SCAN-D4": -107.0, "LC-ωPBE-D3(BJ)": -109.1, "ωB97M-V in C-PCM": -138.2}, "energy_without_thermal_terms_by_ωB97M-V_kJ_per_mol": -175.9, "centre": "Zr6", "centre's_charge": 1.76, "centre's_neighbours": [{"atoms": "Zr6–O5", "group": "O(Zr), which leaves", "length_ang": 2.041, "bond_order": 0.72, "charge": -0.81, "hydrogen_bonds_accepted": 1}, {"atoms": "Zr6–O7", "group": "OH₂", "length_ang": 2.304, "bond_order": 0.32, "charge": -0.7, "hydrogen_bonds_accepted": 0, "angle_from_the_leaving_atom": 165}, {"atoms": "Zr6–O8", "group": "OH₂", "length_ang": 2.278, "bond_order": 0.33, "charge": -0.74, "hydrogen_bonds_accepted": 0, "angle_from_the_leaving_atom": 90}, {"atoms": "Zr6–O9", "group": "OH", "length_ang": 1.981, "bond_order": 0.92, "charge": -0.82, "hydrogen_bonds_accepted": 0, "angle_from_the_leaving_atom": 105}, {"atoms": "Zr6–O14", "group": "O(C)", "length_ang": 2.16, "bond_order": 0.46, "charge": -0.63, "hydrogen_bonds_accepted": 0, "angle_from_the_leaving_atom": 85}, {"atoms": "Zr6–O17", "group": "OH", "length_ang": 2.03, "bond_order": 0.75, "charge": -0.82, "hydrogen_bonds_accepted": 1, "angle_from_the_leaving_atom": 94}], "other_changing_bonds": [{"atoms": "O5–H32", "length_ang": 1.212, "bond_order": 0.39}, {"atoms": "O10–H32", "length_ang": 1.206, "bond_order": 0.42}]}, "intermediate 1", "saddle 2", "intermediate 2", {"point": "saddle 6", "what": "Between the two ends of its descents, H26 moves from O18 to O5 and H32 moves from O4 to O18.", "unstable_mode_per_cm": "559i", "that_mode_mostly_changes": ["O5–H26", "O18–H26"], "free_energy_at_25_C_kJ_per_mol": {"ωB97M-V": -113.2, "PBE0-D3(BJ)": -94.0, "r²SCAN-D4": -114.0, "LC-ωPBE-D3(BJ)": -115.6, "ωB97M-V in C-PCM": -137.7}, "energy_without_thermal_terms_by_ωB97M-V_kJ_per_mol": -186.6, "centre": "Zr6", "centre's_charge": 1.73, "centre's_neighbours": [{"atoms": "Zr6–O5", "group": "OH(Zr), which leaves", "length_ang": 2.324, "bond_order": 0.29, "charge": -0.77, "hydrogen_bonds_accepted": 1}, {"atoms": "Zr6–O7", "group": "OH", "length_ang": 2.049, "bond_order": 0.7, "charge": -0.83, "hydrogen_bonds_accepted": 1, "angle_from_the_leaving_atom": 86}, {"atoms": "Zr6–O8", "group": "OH", "length_ang": 2.047, "bond_order": 0.71, "charge": -0.82, "hydrogen_bonds_accepted": 1, "angle_from_the_leaving_atom": 81}, {"atoms": "Zr6–O12", "group": "O(C)", "length_ang": 2.194, "bond_order": 0.43, "charge": -0.64, "hydrogen_bonds_accepted": 0, "angle_from_the_leaving_atom": 82}, {"atoms": "Zr6–O14", "group": "O(C)", "length_ang": 2.217, "bond_order": 0.41, "charge": -0.65, "hydrogen_bonds_accepted": 0, "angle_from_the_leaving_atom": 80}, {"atoms": "Zr6–O17", "group": "OH", "length_ang": 1.948, "bond_order": 1.01, "charge": -0.79, "hydrogen_bonds_accepted": 0, "angle_from_the_leaving_atom": 174}], "other_changing_bonds": [{"atoms": "O4–H32", "length_ang": 1.535, "bond_order": 0.19}, {"atoms": "O5–H26", "length_ang": 1.294, "bond_order": 0.34}, {"atoms": "O18–H26", "length_ang": 1.148, "bond_order": 0.48}, {"atoms": "O18–H32", "length_ang": 1.034, "bond_order": 0.64}]}, {"point": "intermediate 4", "what": "an intermediate with the bond whole, and a new group other than water on the metal", "molecules": "Zr₂C₂H₁₂O₁₃ + H₂O", "free_energy_at_25_C_kJ_per_mol": {"ωB97M-V": -123.8, "PBE0-D3(BJ)": -101.8, "r²SCAN-D4": -118.4, "LC-ωPBE-D3(BJ)": -122.3, "ωB97M-V in C-PCM": -139.4}, "energy_without_thermal_terms_by_ωB97M-V_kJ_per_mol": -205.6, "centre": "Zr6", "centre's_charge": 1.76, "centre's_neighbours": [{"atoms": "Zr6–O5", "group": "OH₂(Zr), which leaves", "length_ang": 2.457, "bond_order": 0.2, "charge": -0.69, "hydrogen_bonds_accepted": 0}, {"atoms": "Zr6–O7", "group": "OH", "length_ang": 2.035, "bond_order": 0.73, "charge": -0.83, "hydrogen_bonds_accepted": 1, "angle_from_the_leaving_atom": 82}, {"atoms": "Zr6–O8", "group": "OH", "length_ang": 2.044, "bond_order": 0.72, "charge": -0.82, "hydrogen_bonds_accepted": 1, "angle_from_the_leaving_atom": 80}, {"atoms": "Zr6–O12", "group": "O(C)", "length_ang": 2.171, "bond_order": 0.47, "charge": -0.64, "hydrogen_bonds_accepted": 0, "angle_from_the_leaving_atom": 80}, {"atoms": "Zr6–O14", "group": "O(C)", "length_ang": 2.208, "bond_order": 0.42, "charge": -0.65, "hydrogen_bonds_accepted": 0, "angle_from_the_leaving_atom": 79}, {"atoms": "Zr6–O17", "group": "OH", "length_ang": 1.964, "bond_order": 0.97, "charge": -0.81, "hydrogen_bonds_accepted": 0, "angle_from_the_leaving_atom": 176}]}, {"point": "saddle 7", "what": "Between the two ends of its descents, Zr6–O5 breaks.", "unstable_mode_per_cm": "26i", "that_mode_mostly_changes": ["O5–Zr6"], "free_energy_at_25_C_kJ_per_mol": {"ωB97M-V": -108.6, "PBE0-D3(BJ)": -90.2, "r²SCAN-D4": -102.2, "LC-ωPBE-D3(BJ)": -108.7, "ωB97M-V in C-PCM": -120.0}, "energy_without_thermal_terms_by_ωB97M-V_kJ_per_mol": -183.2, "centre": "Zr6", "centre's_charge": 1.83, "centre's_neighbours": [{"atoms": "Zr6–O5", "group": "OH₂(Zr), which leaves", "length_ang": 3.395, "bond_order": 0.03, "charge": -0.71, "hydrogen_bonds_accepted": 0}, {"atoms": "Zr6–O7", "group": "OH", "length_ang": 2.033, "bond_order": 0.74, "charge": -0.83, "hydrogen_bonds_accepted": 1, "angle_from_the_leaving_atom": 80}, {"atoms": "Zr6–O8", "group": "OH", "length_ang": 2.011, "bond_order": 0.8, "charge": -0.82, "hydrogen_bonds_accepted": 1, "angle_from_the_leaving_atom": 79}, {"atoms": "Zr6–O12", "group": "O(C)", "length_ang": 2.206, "bond_order": 0.41, "charge": -0.62, "hydrogen_bonds_accepted": 1, "angle_from_the_leaving_atom": 62}, {"atoms": "Zr6–O14", "group": "O(C)", "length_ang": 2.169, "bond_order": 0.47, "charge": -0.64, "hydrogen_bonds_accepted": 0, "angle_from_the_leaving_atom": 72}, {"atoms": "Zr6–O17", "group": "OH", "length_ang": 1.954, "bond_order": 0.99, "charge": -0.8, "hydrogen_bonds_accepted": 0, "angle_from_the_leaving_atom": 169}], "other_imaginary_modes_counted_as_real_per_cm": ["48i"]}, "the products' complex"], "barrier_at_25_C_kJ_per_mol": {"ωB97M-V": 54.0, "PBE0-D3(BJ)": 45.4, "r²SCAN-D4": 48.8, "LC-ωPBE-D3(BJ)": 47.3, "ωB97M-V in C-PCM": 76.3}}, "a_third_path": {"mechanism": "binding first: the metal takes a new group, beside its waters or in place of one, and the bond breaks afterwards", "points": ["the reactants' complex", "saddle 1", "intermediate 1", "saddle 2", "intermediate 2", "saddle 6", "intermediate 4", "saddle 7", "the products' complex"], "barrier_at_25_C_kJ_per_mol": {"ωB97M-V": 54.0, "PBE0-D3(BJ)": 45.4, "r²SCAN-D4": 48.8, "LC-ωPBE-D3(BJ)": 47.3, "ωB97M-V in C-PCM": 76.3}}, "other_minima": [{"point": "intermediate 5", "what": "an intermediate with the bond whole, and a new group other than water on the metal", "molecules": "Zr₂C₂H₁₂O₁₃ + H₂O", "free_energy_at_25_C_kJ_per_mol": {"ωB97M-V": -162.6, "PBE0-D3(BJ)": -135.6, "r²SCAN-D4": -151.1, "LC-ωPBE-D3(BJ)": -156.1, "ωB97M-V in C-PCM": -196.4}, "energy_without_thermal_terms_by_ωB97M-V_kJ_per_mol": -241.7, "centre": "Zr6", "centre's_charge": 1.71, "centre's_neighbours": [{"atoms": "Zr6–O5", "group": "O(Zr), which leaves", "length_ang": 1.967, "bond_order": 0.95, "charge": -0.8, "hydrogen_bonds_accepted": 0}, {"atoms": "Zr6–O7", "group": "OH", "length_ang": 2.039, "bond_order": 0.73, "charge": -0.84, "hydrogen_bonds_accepted": 1, "angle_from_the_leaving_atom": 96}, {"atoms": "Zr6–O8", "group": "OH", "length_ang": 2.045, "bond_order": 0.72, "charge": -0.84, "hydrogen_bonds_accepted": 1, "angle_from_the_leaving_atom": 93}, {"atoms": "Zr6–O12", "group": "O(C)", "length_ang": 2.201, "bond_order": 0.43, "charge": -0.64, "hydrogen_bonds_accepted": 0, "angle_from_the_leaving_atom": 99}, {"atoms": "Zr6–O14", "group": "O(C)", "length_ang": 2.186, "bond_order": 0.45, "charge": -0.64, "hydrogen_bonds_accepted": 0, "angle_from_the_leaving_atom": 101}, {"atoms": "Zr6–O17", "group": "OH₂", "length_ang": 2.378, "bond_order": 0.25, "charge": -0.71, "hydrogen_bonds_accepted": 0, "angle_from_the_leaving_atom": 179}]}], "ways_into_side_wells": [{"from": "intermediate 2", "to": "intermediate 5", "point": "saddle 8", "what": "Between the two ends of its descents, H29 moves from O5 to O17 and H30 moves from O17 to O4.", "unstable_mode_per_cm": "446i", "that_mode_mostly_changes": ["O5–H29", "O17–H29"], "free_energy_at_25_C_kJ_per_mol": {"ωB97M-V": -123.5, "PBE0-D3(BJ)": -103.8, "r²SCAN-D4": -123.2, "LC-ωPBE-D3(BJ)": -123.0, "ωB97M-V in C-PCM": -155.9}, "energy_without_thermal_terms_by_ωB97M-V_kJ_per_mol": -194.6, "centre": "Zr6", "centre's_charge": 1.74, "centre's_neighbours": [{"atoms": "Zr6–O5", "group": "O(Zr), which leaves", "length_ang": 1.99, "bond_order": 0.86, "charge": -0.83, "hydrogen_bonds_accepted": 1}, {"atoms": "Zr6–O3", "group": "OH", "length_ang": 2.04, "bond_order": 0.73, "charge": -0.83, "hydrogen_bonds_accepted": 1, "angle_from_the_leaving_atom": 97}, {"atoms": "Zr6–O8", "group": "OH₂", "length_ang": 2.367, "bond_order": 0.26, "charge": -0.71, "hydrogen_bonds_accepted": 0, "angle_from_the_leaving_atom": 174}, {"atoms": "Zr6–O9", "group": "OH", "length_ang": 2.028, "bond_order": 0.76, "charge": -0.83, "hydrogen_bonds_accepted": 1, "angle_from_the_leaving_atom": 95}, {"atoms": "Zr6–O12", "group": "O(C)", "length_ang": 2.199, "bond_order": 0.44, "charge": -0.64, "hydrogen_bonds_accepted": 0, "angle_from_the_leaving_atom": 102}, {"atoms": "Zr6–O14", "group": "O(C)", "length_ang": 2.189, "bond_order": 0.45, "charge": -0.64, "hydrogen_bonds_accepted": 0, "angle_from_the_leaving_atom": 93}], "other_changing_bonds": [{"atoms": "O4–H30", "length_ang": 1.464, "bond_order": 0.23}, {"atoms": "O5–H29", "length_ang": 1.36, "bond_order": 0.28}, {"atoms": "O17–H29", "length_ang": 1.109, "bond_order": 0.53}, {"atoms": "O17–H30", "length_ang": 1.059, "bond_order": 0.59}]}], "net_reaction": {"about": "That bond's reaction with the neutral reagent, between separate molecules in the continuum with no explicit water, each at 1 mol/L but for water, which is pure. Against eight measured equilibria, ωB97M-V's net reactions are 28 kJ/mol (109%) too favourable for the four in which HF replaces a borate's OH, and 6 (47%) off on average for the rest.", "smiles": "O=C(O)C(=O)O + [OH][Zr]([OH])([OH])[O][Zr]([OH])([OH])[OH] >> O=C(O)C(=O)[O][Zr]([OH])([OH])[OH] + [OH][Zr]([OH])([OH])[OH]", "free_energy_at_25_C_kJ_per_mol": {"ωB97M-V": -3.6, "PBE0-D3(BJ)": -4.2, "r²SCAN-D4": -2.1, "LC-ωPBE-D3(BJ)": -6.5, "CCSD(T)": 3.9, "ωB97M-V in C-PCM": 7.8}, "energy_without_thermal_terms_by_ωB97M-V_kJ_per_mol": 9.2}, "other_saddles_or_held_points": {"about": "These are the structures' own B3LYP-D4 energies, with no thermal terms, above the reactants' complex. None is on the paths above.", "list": [{"between": ["intermediate 1", "an intermediate with the bond whole, and a new group other than water on the metal"], "is_a_saddle": true, "energy_kJ_per_mol": 47.9, "changing_bonds_ang": ["O–H 1.53", "O–H 1.22", "O–H 1.20", "O–H 1.04"]}]}, "starts_in_the_search": 19150, "doubts": ["Some of these results are doubtful; see the notes after them."], "series": ["M(OH)₃–OM(OH)₃, in which what changes is the element M", "Zr(OH)₃–OZr(OH)₃ with each etchant"], "structures_ang": {"the separate cluster": ["O -2.193 0.197 0.410", "Zr -0.830 1.626 0.613", "O -0.705 2.315 2.484", "O -1.152 3.175 -0.607", "O 0.803 0.642 0.095", "Zr 1.154 -1.198 -0.498", "O -0.678 -2.026 -0.481", "O 2.355 -2.143 0.782", "O 2.017 -1.304 -2.283", "H -1.859 -0.671 0.086", "H -0.730 1.782 3.292", "H -1.416 3.128 -1.537", "H -1.011 -2.685 -1.108", "H 2.250 -2.194 1.743", "H 1.997 -0.644 -2.992"], "the reactants' complex": ["O 2.382 -0.922 1.368", "Zr 0.445 -0.728 1.711", "O 0.316 -1.333 3.577", "O 0.814 1.413 1.966", "O 0.085 -0.464 -0.419", "Zr -1.631 -0.605 -1.621", "O -0.497 1.003 -2.663", "O -2.901 0.364 -0.429", "O -2.404 -0.896 -3.412", "O 2.895 2.592 1.137", "C 3.240 2.554 -0.087", "O 4.248 3.100 -0.579", "C 2.316 1.754 -1.021", "O 1.414 2.395 -1.627", "O 2.498 0.507 -1.088", "O -0.365 -2.722 1.154", "O -1.797 -2.533 -0.973", "O -1.698 0.057 1.907", "H 2.754 -0.479 0.577", "H -0.204 -1.822 4.227", "H 1.660 1.894 1.605", "H 0.281 1.550 -2.292", "H -3.839 0.562 -0.561", "H -2.108 -0.876 -4.332", "H -2.018 -3.300 -1.519", "H -2.262 0.224 1.098", "H -0.953 -2.769 0.322", "H -0.766 -3.275 1.842", "H -0.665 1.267 -3.579", "H -2.263 -0.370 2.569", "H 0.078 2.044 1.974", "H 0.945 -0.186 -0.831"], "saddle 1": ["O -2.204 -1.201 -2.803", "Zr -0.594 -1.638 -1.705", "O 0.237 -2.900 -2.990", "O 0.836 -0.107 -2.564", "O -1.071 0.121 -0.451", "Zr -1.131 0.618 1.612", "O -0.643 2.550 1.060", "O -2.930 0.929 2.356", "O -1.281 -1.612 1.841", "O 3.771 3.055 1.047", "C 2.585 2.769 0.950", "O 1.639 3.487 1.502", "C 2.141 1.525 0.159", "O 1.922 0.490 0.841", "O 2.048 1.657 -1.083", "O -1.425 -2.941 -0.348", "O 0.152 0.592 3.123", "O 1.149 -1.769 -0.222", "H -2.928 -0.601 -2.575", "H 1.003 -3.002 -3.568", "H 1.483 -0.434 -3.208", "H 0.675 3.110 1.317", "H -3.714 1.222 1.868", "H -1.375 -2.213 1.023", "H 1.091 0.523 2.878", "H 1.468 -0.894 0.166", "H -2.294 -3.332 -0.522", "H -0.677 -2.050 2.460", "H -1.030 2.968 0.276", "H 1.028 -2.372 0.528", "H 1.321 0.550 -1.967", "H -1.251 0.902 -0.999"], "intermediate 1": ["O 2.659 -1.205 1.935", "Zr 0.689 -0.883 1.960", "O 0.319 -1.125 3.896", "O 1.005 1.345 2.511", "O 0.654 -0.048 -0.035", "Zr -0.586 -0.255 -1.764", "O 1.527 -0.285 -2.756", "O -1.195 -0.848 -3.539", "O -2.286 -0.224 -0.690", "O -0.436 4.220 0.384", "C 0.120 3.306 -0.247", "O 1.064 2.564 0.170", "C -0.373 3.043 -1.702", "O -0.491 1.806 -2.057", "O -0.632 3.994 -2.436", "O 0.076 -2.705 1.233", "O -0.181 -2.397 -1.299", "O -1.519 -0.189 1.839", "H 3.292 -1.129 1.208", "H -0.247 -0.773 4.594", "H 1.030 1.977 1.738", "H 1.676 -0.812 -3.557", "H -1.017 -1.403 -4.309", "H -3.168 -0.527 -0.949", "H -0.739 -3.071 -1.718", "H -2.153 -0.611 2.438", "H -0.702 -3.147 1.604", "H -0.099 -2.621 -0.305", "H 2.303 -0.421 -2.187", "H -1.922 -0.208 0.921", "H 0.397 1.723 3.164", "H 0.934 0.908 -0.046"], "saddle 2": ["O 2.768 -0.856 2.001", "Zr 0.782 -1.053 1.931", "O 0.520 -1.672 3.784", "O 0.462 1.126 2.551", "O 0.789 -0.141 -0.083", "Zr -0.645 0.060 -1.652", "O 1.387 -0.134 -2.812", "O -2.330 -0.031 -0.547", "O -1.416 -0.426 -3.407", "O 0.478 4.253 0.474", "C -0.130 3.295 -0.039", "O -0.674 2.322 0.553", "C -0.237 3.260 -1.600", "O -0.470 2.096 -2.116", "O -0.101 4.287 -2.259", "O 0.491 -2.811 0.910", "O -0.402 -2.180 -1.434", "O -1.498 -0.783 1.820", "H 3.375 -0.508 1.333", "H -0.036 -1.780 4.564", "H 1.248 1.613 2.845", "H 1.366 -0.427 -3.737", "H -3.133 -0.490 -0.833", "H -1.247 -1.092 -4.087", "H -0.085 -2.521 -0.530", "H -1.898 -0.227 2.506", "H 0.054 -3.563 1.334", "H -1.136 -2.743 -1.723", "H 2.114 -0.617 -2.388", "H -1.893 -0.485 0.943", "H 0.020 1.687 1.833", "H 1.477 0.541 -0.134"], "intermediate 2": ["O -0.202 -1.033 2.600", "Zr 1.155 0.407 2.082", "O 2.810 -0.115 3.017", "O 2.449 1.701 0.725", "O -0.296 1.169 0.596", "Zr -1.658 0.414 -0.856", "O -2.245 -0.818 0.995", "O -0.708 1.351 -2.370", "O 1.717 -1.139 0.447", "O -2.792 -3.168 -2.883", "C -2.235 -2.262 -2.273", "O -2.764 -1.134 -1.934", "C -0.743 -2.399 -1.821", "O -0.316 -1.337 -1.220", "O -0.100 -3.418 -2.038", "O 0.606 1.879 3.320", "O -3.258 1.524 -0.712", "O 1.957 1.630 -1.864", "H -1.491 -0.969 1.656", "H 3.739 -0.366 2.949", "H 3.410 1.645 0.843", "H 0.990 1.520 -2.066", "H -1.041 2.103 -2.881", "H 2.537 -0.958 -0.038", "H -0.179 2.129 0.495", "H 2.387 0.864 -2.275", "H -0.201 2.411 3.275", "H -2.659 -1.680 0.835", "H -4.213 1.634 -0.786", "H 0.061 -1.961 2.692", "H 1.012 -1.289 -0.243", "H 2.271 1.669 -0.267"], "saddle 3": ["O 2.935 -2.107 1.042", "Zr 1.961 -0.110 0.339", "O 0.237 -1.208 1.301", "O 3.755 0.276 -0.389", "O 0.771 1.157 -0.648", "Zr -1.987 -0.146 -1.534", "O -0.548 -0.581 -2.880", "O -1.653 -1.821 -0.422", "O 2.094 0.828 2.097", "O -1.625 2.694 1.532", "C -1.832 2.100 0.474", "O -2.169 0.864 0.371", "C -1.682 2.814 -0.906", "O -1.811 2.001 -1.899", "O -1.466 4.019 -0.974", "O 1.457 -1.546 -1.382", "O -3.783 -0.431 -2.264", "O -0.550 0.645 3.167", "H 3.891 -2.118 1.211", "H -0.181 -0.653 2.006", "H 4.591 -0.082 -0.710", "H -0.147 0.079 -3.465", "H -2.373 -2.309 0.004", "H 1.338 -2.494 -1.220", "H -1.038 1.377 2.727", "H 0.824 1.394 -1.583", "H 0.721 -1.253 -1.993", "H -1.010 0.482 4.004", "H -4.066 -0.694 -3.152", "H 2.519 -2.583 1.779", "H 1.323 0.902 2.691", "H -0.497 -1.497 0.676"], "the products' complex": ["O 2.409 -1.632 3.215", "Zr 0.519 -1.206 2.701", "O 0.076 0.062 4.183", "O 1.531 0.315 1.350", "O 0.485 -2.325 0.741", "Zr -0.678 0.125 -2.100", "O 1.035 1.075 -3.395", "O -2.018 -0.544 -0.747", "O -1.445 -0.475 -3.817", "O 0.269 3.559 0.266", "C -0.137 2.738 -0.546", "O 0.229 1.499 -0.622", "C -1.201 3.117 -1.627", "O -1.540 2.126 -2.373", "O -1.633 4.264 -1.698", "O -0.354 -2.856 3.416", "O 0.732 -1.272 -1.607", "O -1.311 -0.278 1.745", "H 3.214 -1.128 3.035", "H -0.702 0.620 4.318", "H 2.440 0.153 1.054", "H 1.413 0.529 -4.103", "H -2.907 -0.894 -0.897", "H -1.799 -0.099 -4.634", "H 1.666 -1.201 -1.852", "H -1.588 0.609 2.020", "H -0.431 -3.741 3.033", "H 0.593 -1.906 -0.180", "H 1.791 1.455 -2.917", "H -1.599 -0.396 0.784", "H 1.058 0.785 0.606", "H -0.118 -3.078 0.646"], "saddle 4": ["O -2.660 1.473 0.480", "Zr -1.193 0.540 1.564", "O 0.818 0.152 2.531", "O 0.278 1.930 0.519", "O -0.920 -0.860 0.227", "Zr -0.796 -1.125 -1.741", "O -2.278 -2.330 -2.249", "O -2.021 0.747 -1.921", "O 0.279 -0.468 -3.293", "O 1.684 0.347 -0.947", "C 2.574 -0.340 -0.365", "O 2.729 -0.451 0.877", "C 3.556 -1.109 -1.272", "O 4.708 -0.649 -1.392", "O 3.110 -2.160 -1.832", "O 0.676 -2.746 -1.488", "O -2.134 -0.375 3.047", "O -1.207 2.430 2.964", "H -2.345 1.142 -1.042", "H 0.832 -0.541 3.210", "H -0.135 2.590 -0.058", "H 1.577 -0.052 1.887", "H -1.704 1.474 -2.478", "H 1.077 0.055 -3.115", "H -1.299 2.288 3.920", "H -0.508 3.096 2.858", "H 0.597 -3.326 -0.714", "H 1.683 -2.525 -1.615", "H -3.076 2.323 0.680", "H -2.321 -0.250 3.986", "H 0.873 1.353 -0.076", "H -2.452 -2.634 -3.153"], "intermediate 3": ["O -0.129 -1.007 3.842", "Zr 0.947 -1.114 2.172", "O 2.867 -1.071 3.476", "O 2.633 -0.985 0.596", "O -0.324 -0.598 0.729", "Zr -0.381 0.532 -0.878", "O -0.377 1.998 -2.767", "O 1.506 0.062 -1.519", "O -1.020 -1.005 -2.413", "O -3.573 -1.185 -2.470", "C -4.291 -0.193 -2.150", "O -5.535 -0.143 -2.178", "C -3.545 1.104 -1.688", "O -2.445 0.925 -1.037", "O -4.028 2.206 -1.942", "O 1.026 -3.092 1.990", "O 0.168 2.186 0.211", "O 1.404 1.130 2.235", "H -0.440 -0.283 4.401", "H 2.822 -0.631 4.341", "H 2.291 -0.621 -0.284", "H 0.439 2.489 -2.958", "H 1.788 -0.203 -2.406", "H -0.580 -1.861 -2.514", "H 3.707 -0.793 3.074", "H 2.316 1.437 2.343", "H 1.391 -3.708 1.341", "H 0.391 3.060 -0.138", "H -1.097 2.648 -2.821", "H 0.991 1.657 1.474", "H 3.111 -1.804 0.397", "H -2.032 -1.136 -2.459"], "saddle 5": ["O -0.326 -0.277 3.590", "Zr 0.662 -0.551 1.863", "O 2.467 -0.621 3.333", "O 2.259 -0.370 0.549", "O -0.766 -0.105 0.424", "Zr -0.774 1.071 -1.244", "O -0.370 1.993 -3.317", "O 1.345 0.388 -1.724", "O -2.640 1.714 -1.419", "O -2.372 -1.872 0.045", "C -2.478 -2.465 -1.092", "O -3.267 -3.386 -1.314", "C -1.555 -1.994 -2.263", "O -1.264 -0.748 -2.301", "O -1.191 -2.832 -3.090", "O 0.440 -2.540 1.769", "O 0.063 2.655 -0.288", "O 0.993 1.766 1.995", "H -0.155 0.253 4.380", "H 3.305 -1.011 3.037", "H 3.108 0.042 0.759", "H -0.928 2.721 -3.636", "H 1.441 -0.322 -2.378", "H -3.402 1.437 -1.947", "H 2.312 -0.952 4.233", "H 0.681 2.210 1.147", "H 0.729 -3.126 1.056", "H 0.407 3.492 -0.630", "H 0.535 2.181 -3.613", "H 0.505 2.193 2.715", "H 1.791 0.061 -0.860", "H -1.552 -1.005 0.222"], "saddle 6": ["O 1.263 1.890 1.688", "Zr -0.746 0.954 2.068", "O -1.189 2.355 3.368", "O -2.641 0.151 1.806", "O -0.104 -0.410 0.286", "Zr 1.299 -0.026 -1.526", "O 2.619 0.750 -0.164", "O -0.012 1.524 -1.786", "O -1.240 2.295 0.310", "O -0.535 -3.701 -2.662", "C 0.167 -2.790 -2.231", "O 0.001 -1.534 -2.451", "C 1.403 -3.095 -1.319", "O 2.016 -2.036 -0.922", "O 1.707 -4.255 -1.047", "O 0.057 -0.431 3.238", "O 2.365 0.169 -3.146", "O -2.338 -1.087 -0.366", "H 1.295 2.848 1.544", "H -1.466 3.274 3.471", "H -3.427 0.705 1.928", "H -2.465 -2.050 -0.320", "H -0.026 2.086 -2.573", "H -2.187 2.383 0.120", "H 0.275 -1.194 0.717", "H -1.233 -0.844 -0.173", "H 0.559 -1.246 3.106", "H 3.433 0.325 0.139", "H 2.775 0.156 -4.016", "H 1.857 1.460 0.975", "H -0.787 2.045 -0.572", "H -2.696 -0.670 0.510"], "intermediate 4": ["O 1.193 2.068 1.459", "Zr -0.720 1.049 2.111", "O -1.131 2.477 3.399", "O -2.527 0.110 2.067", "O -0.113 -0.493 0.316", "Zr 1.377 -0.062 -1.588", "O 2.618 0.562 -0.100", "O 0.111 1.535 -1.742", "O -1.370 2.123 0.249", "O -0.704 -3.552 -2.803", "C 0.061 -2.708 -2.345", "O -0.023 -1.434 -2.520", "C 1.282 -3.124 -1.459", "O 1.969 -2.118 -1.043", "O 1.510 -4.308 -1.223", "O 0.364 -0.198 3.203", "O 2.507 0.184 -3.176", "O -2.545 -1.090 -0.339", "H 1.127 2.942 1.043", "H -1.690 3.265 3.388", "H -3.348 0.551 2.332", "H -2.769 -2.033 -0.323", "H 0.067 2.106 -2.523", "H -2.299 1.993 0.005", "H 0.264 -1.275 0.755", "H -1.007 -0.810 -0.055", "H 0.957 -0.937 3.014", "H 3.205 -0.008 0.418", "H 3.410 0.475 -3.361", "H 1.806 1.512 0.871", "H -0.813 1.938 -0.591", "H -2.771 -0.738 0.562"], "saddle 7": ["O 2.144 0.688 -0.536", "Zr 0.702 0.939 -2.267", "O 1.667 2.525 -2.988", "O 1.704 -0.478 -3.267", "O -0.266 -0.717 -1.015", "Zr -0.275 -0.353 2.360", "O 1.148 1.012 1.867", "O 0.913 -1.962 2.147", "O -0.235 2.306 -0.676", "O -3.503 1.083 -0.024", "C -2.721 0.471 0.690", "O -1.617 0.942 1.183", "C -2.970 -1.019 1.081", "O -2.017 -1.515 1.795", "O -3.981 -1.604 0.712", "O -1.028 1.037 -3.249", "O -0.637 -0.072 4.260", "O 1.325 -2.699 -0.377", "H 2.692 -0.112 -0.549", "H 2.527 2.924 -2.804", "H 1.647 -1.434 -3.131", "H 1.232 -2.555 0.604", "H 1.295 -2.461 2.885", "H -0.747 1.883 0.062", "H 0.309 -1.518 -0.811", "H -1.115 -1.056 -1.337", "H -1.947 1.039 -2.950", "H 0.936 1.959 1.854", "H -0.285 0.582 4.881", "H 1.793 0.789 0.407", "H 0.352 2.958 -0.263", "H 0.959 -3.580 -0.547"], "intermediate 5": ["O -0.680 2.143 0.219", "Zr 0.963 1.434 -1.273", "O -0.741 0.099 -2.006", "O 2.081 2.975 -0.686", "O 1.338 0.035 0.084", "Zr 0.320 -1.205 1.221", "O -0.954 -1.844 -0.237", "O -0.789 0.289 2.068", "O -0.271 2.901 -2.577", "O 3.163 -4.319 1.836", "C 2.427 -3.336 1.864", "O 1.566 -3.002 0.968", "C 2.478 -2.336 3.070", "O 1.644 -1.361 2.953", "O 3.257 -2.516 4.002", "O 2.100 0.842 -2.801", "O -0.941 -2.689 2.586", "O -2.750 1.833 -2.757", "H -0.830 1.505 0.984", "H -0.928 -0.687 -1.409", "H 1.968 3.684 -0.039", "H -1.264 -2.734 -0.453", "H -1.355 0.288 2.851", "H -1.908 -2.644 2.516", "H -1.230 2.684 -2.702", "H -3.200 1.757 -3.613", "H 2.081 0.054 -3.362", "H -3.434 2.117 -2.129", "H -0.743 -2.689 3.537", "H -1.553 2.356 -0.145", "H -0.222 3.839 -2.334", "H -1.594 0.528 -2.237"], "saddle 8": ["O -0.243 3.634 -0.220", "Zr -0.203 2.192 1.160", "O 2.453 -0.194 -0.684", "O -2.274 2.115 1.491", "O -0.416 0.565 -0.175", "Zr 0.618 -1.081 -0.601", "O 2.035 1.879 0.841", "O 1.637 -3.171 -1.045", "O 0.602 -1.789 1.300", "O -0.505 -1.668 -4.669", "C -0.378 -1.631 -3.448", "O 0.583 -1.071 -2.799", "C -1.440 -2.302 -2.512", "O -1.164 -2.167 -1.262", "O -2.416 -2.881 -2.981", "O 0.305 3.267 2.768", "O -2.858 0.497 -0.290", "O 0.002 0.411 2.649", "H -0.333 3.569 -1.181", "H 2.340 -3.467 -0.444", "H -2.623 1.993 2.386", "H 2.607 1.860 1.624", "H 1.978 -3.311 -1.943", "H 0.541 0.534 3.444", "H 0.241 -0.482 2.264", "H 3.038 -0.085 -1.447", "H 2.311 1.110 0.248", "H 0.674 3.121 3.648", "H -1.755 0.408 -0.356", "H -2.841 1.171 0.527", "H -3.209 -0.353 0.027", "H 0.692 -2.672 1.682"]}, "notes_on_the_results": {"doubts": ["For saddle 7: the surface is so flat that the vibrations don't confirm it as a saddle."]}, "run_times": ["search by a learned potential (OrbMol-v2) plus a model of solvation, 3 runs (32 atoms): 754 to 928 s each on 32 vCPUs (AMD EPYC).", "convergence of saddles, with the descents to their ends, by B3LYP-D4 in C-PCM water, in PySCF, 22 runs (32 atoms): 1,070 to 3,422 s each on 16 vCPUs (AMD EPYC, Intel Xeon).", "relaxation of the lowest candidates by B3LYP-D4 in C-PCM water, in PySCF, 13 runs (32 atoms): 919 to 2,320 s each on 16 vCPUs (AMD EPYC, Intel Xeon).", "search by a learned potential (OrbMol-v2) plus a model of solvation, 6 runs (14 to 32 atoms): 171 to 3,520 s each on 16 vCPUs (AMD EPYC, Intel Xeon).", "vibrations by B3LYP-D4 in C-PCM water, in PySCF, 19 runs (32 atoms): 1,494 to 2,609 s each on 32 vCPUs (AMD EPYC, Intel Xeon).", "def2-TZVPD single points in PySCF, in four functionals in SMD water, and in ωB97M-V also in C-PCM and a vacuum, 26 runs (32 atoms): 782 to 1,251 s each on 16 vCPUs (AMD EPYC, Intel Xeon).", "relaxation of the lowest candidates by B3LYP-D4 in C-PCM water, in PySCF, 2 runs (14 to 15 atoms): 233 to 373 s each on 8 vCPUs (AMD EPYC).", "vibrations by B3LYP-D4 in C-PCM water, in PySCF, 4 runs (14 to 17 atoms): 145 to 340 s each on 16 vCPUs (AMD EPYC).", "relaxation of the lowest candidates by B3LYP-D4 in C-PCM water, in PySCF, 5 runs (8 to 17 atoms): 131 to 302 s each on 4 vCPUs (AMD EPYC).", "def2-TZVPD single points in PySCF, in four functionals in SMD water, and in ωB97M-V also in C-PCM and a vacuum, 6 runs (8 to 17 atoms): 79 to 511 s each on 4 vCPUs (AMD EPYC, Intel Xeon).", "search by a learned potential (OrbMol-v2) plus a model of solvation, 2 runs (8 to 9 atoms): 61 to 228 s each on 4 vCPUs (AMD EPYC).", "vibrations by B3LYP-D4 in C-PCM water, in PySCF, 2 runs (8 to 9 atoms): 72 to 128 s each on 4 vCPUs (AMD EPYC)."]}